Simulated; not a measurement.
{"formula": "Ac3AgCo2O9", "space_group": "Cc", "property": "effective masses", "method": {"name": "r²SCAN+U without spin–orbit coupling or phonons, as the bare bands' conductivity masses, averaged over each edge's carriers at 300 K", "program": "The DFT code and BoltzTraP2 26.3.1", "known_error": "We have no test on magnets, whose masses depend strongly on the functional and the U."}, "notes": ["A carrier's mass is the harmonic mean over directions.", "The distance to the next band is the least at one k-point, among the states within 0.1 eV of the edge.", "The moments are held in their order, which a real crystal may have lost at 300 K. Another order, even of nearly the same energy, can halve or double a heavy mass.", "Values are capped at 50 mₑ. A heavier mass is only rough, and the interpolation's noise can make it far too light.", "These masses can depend strongly on the U, and with the same U two codes differed by a quarter in one of our tests. Real carriers in such a crystal may hop as small polarons, which are left out.", "Coordinates of k are in the reciprocal axes of the conventional cell.", "The remaining notes are on the crystal's structure and ground state.", "r²SCAN+U can choose the wrong magnetic order, or give one to a crystal that really has none.", "With a U, an order of the d orbitals can distort a crystal far more than it really does."], "caution": "Some of these results are doubtful; see the notes after them.", "structure": {"cell": {"a": 9.663, "b": 5.681, "c": 13.957, "beta": 91.39}, "sites": [["Ag", "4a", 0, 0.004, 0], ["Co", "4a", 0.1672, 0.4919, 0.6662], ["Co", "4a", 0.3323, 0.0036, 0.3277], ["Ac", "4a", 0.1661, 0.4994, 0.4107], ["Ac", "4a", 0.3356, 0.0119, 0.0843], ["Ac", "4a", 0.498, 0.4906, 0.7487], ["O", "4a", 0.0052, 0.4566, 0.2467], ["O", "4a", 0.0732, 0.2279, 0.6095], ["O", "4a", 0.0981, 0.3067, 0.0666], ["O", "4a", 0.1713, 0.0485, 0.4094], ["O", "4a", 0.2443, 0.2636, 0.7639], ["O", "4a", 0.2591, 0.2416, 0.2302], ["O", "4a", 0.3251, 0.4278, 0.5894], ["O", "4a", 0.4061, 0.2189, 0.9254], ["O", "4a", 0.4206, 0.2578, 0.3922]], "relaxed_in": "r²SCAN+U (U = 2.3 eV on Co)", "starting_structure": "a calculated one from the Alexandria database"}, "values": {"electron_mass_mₑ": 2.9, "electron_masses_by_direction_mₑ": {"along a": 1.7, "along b": 2.4, "along c": "over 50"}, "electron_density_of_states_mass_mₑ": 4.6, "effective_density_of_conduction_states_at_300_K_per_cm3": 2.4e+20, "conduction_bottom_at": "zone-boundary point k = (0.5, 0.5, −0.5)", "distance_to_the_next_conduction_band_of_its_spin_eV": 0.43, "hole_mass_mₑ": 1.6, "hole_masses_by_direction_mₑ": {"along b": 1.3, "at 9° from [101]": 1.3, "at 12° from [10−1]": 2.7}, "hole_density_of_states_mass_mₑ": 3.8, "effective_density_of_valence_states_at_300_K_per_cm3": 1.9e+20, "valence_top_at": "zone-boundary point k = (0, 0, 0.5)", "distance_to_the_next_valence_band_of_its_spin_eV": 0.04}, "ground_state": {"method": "r²SCAN+U", "program": "dft", "energy_above_hull_meV_per_atom": 54, "magnetic_order": "antiferromagnetic"}, "notes_on_the_results": {"notes": ["Electrons, whose edge lies at the zone-boundary point k = (0.5, 0.5, −0.5): 1.72 mₑ along a, 2.36 along b and 81 along c, with a harmonic mean of 2.94. Their density-of-states mass, with all bands and valleys, is 4.55 mₑ. At the edge's own wavevector, the next band of its spin lies 0.64 eV higher. Among the states within 0.1 eV of the edge, that vertical distance falls to about 0.43 eV.", "HSE06 puts the conduction bottom near k = (0.08, 0.58, −0.5), so the electrons' masses may differ from these.", "The gap of these bands, 0.65 eV, is well under HSE06's, 1.57, but HSE06 can overstate the gaps of such compounds, so either may be the nearer.", "The remaining notes are on the crystal's structure and ground state.", "The crystal's relaxation began in space group P-3m1 with 15 atoms in the primitive cell, and didn't keep that symmetry.", "The crystal has moments on Ag, which has no U, and in our tests on such compounds the gap in r²SCAN+U was typically a third of HSE06's."]}, "run_times": {"this_property": ["r²SCAN+U single point with band energies, 5 runs (30 atoms, 140 k-points, spin-polarised): from 15 min (bands at 98 k-points) to 22 min (bands at 320 k-points) on 16 vCPUs (Intel Xeon), summing to 96 min.", "BoltzTraP2, band interpolation and Boltzmann transport (30 atoms, 11 bands, 625 irreducible k-points): 10 s on 4 vCPUs (Intel Xeon).", "Together these used 26 vCPU-hours."]}}